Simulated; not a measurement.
{"formula": "SrTiO3", "space_group": "I4/mcm", "property": "surface energy and band edges", "of": {"face": "(0 0 1)", "terminations": ["TiO2, with SrO at 1.96 Å beneath it as cut", "SrO, with TiO2 at 1.96 Å beneath it as cut"]}, "method": {"name": "r²SCAN on a slab, with HSE06 for the band edges that are marked so", "program": "dft", "known_error": "In our tests on ten faces, ionisation energies were on average 0.4 eV off in HSE06 and 0.8 in r²SCAN, and up to 1.1 and 1.7 too low (MgO), and seven faces' affinities 0.3 and 0.4 eV off on average, and up to 0.9 and 1.2; the surface energy is untested."}, "notes": ["The band edges are the crystal's own, and leave out the face's states in the gap, which either side may hold.", "The cut breaks 26.3 Sr–O (2.67 to 2.86 Å) and 6.6 Ti–O (1.96 Å) bonds per nm², for the two new faces together.", "The slab's two sides differ, so its energy and stress are their means, and any pair of numbers is in the order of the terminations.", "The slab is bare and stoichiometric. A learned potential (PET-OMat) chose its cut and starting positions, from which r²SCAN relaxed it, with its middle held. A reconstruction may have been missed.", "The remaining notes are on the crystal's structure and ground state.", "The gap in r²SCAN is typically 20 to 30% too narrow, by our tests."], "structure": {"cell": {"a": 5.518, "c": 7.827}, "sites": [["Sr", "4b", 0, 0.5, 0.25], ["Ti", "4c", 0, 0, 0], ["O", "4a", 0, 0, 0.25], ["O", "8h", 0.2333, 0.7333, 0]], "relaxed_in": "r²SCAN", "starting_structure": "a calculated one from the Materials Project", "slab": {"atoms": 50, "thickness_A": 19.6, "surface_cell": {"a": 5.52, "b": 5.52, "gamma": 90.0}}}, "values": {"mean_surface_energy_J_per_m2": 1.25, "ionisation_energy_eV": [6.64, 3.77], "electron_affinity_eV": [4.33, 1.46], "ionisation_energy_hse06_eV": [7.27, 4.45], "electron_affinity_hse06_eV": [3.88, 1.06], "filled_surface_states_above_valence_top_eV": 1.11, "empty_surface_states_below_conduction_bottom_eV": 0.19, "mean_tensile_surface_stress_averaged_over_directions_N_per_m": 1.8, "outer_atoms_move_out_from_slab_middle_A": [{"Ti": -0.12, "O": -0.03}, {"Sr": -0.2, "O": 0.0}]}, "measured": ["Measured on SrTiO3 (Pm-3m): electron affinity 3.9 eV.", "Measured on SrTiO3 (cubic perovskite, Pm-3m): ionisation energy 7.5 eV ((001) face, photoelectron spectroscopy)."], "ground_state": {"method": "r²SCAN", "program": "dft", "energy_above_hull_meV_per_atom": 0, "magnetic_order": "none"}, "run_times": {"this_property": ["The learned potential PET-OMat, first guess at the structure, which DFT may not use (10 atoms): 7 s on 4 vCPUs (Intel Xeon).", "The learned potential PET-OMat, screening and relaxations of candidate slabs, 3 runs (at most 128 atoms): from 55 s (1 face) to 6.9 min (12 faces) on 16 vCPUs (Intel Xeon), summing to 9.2 min.", "r²SCAN relaxation in a fixed cell, 5 runs (cell with vacuum): from 16 s (50 atoms, 9 k-points, 5 steps) to 89 s (100 atoms, 6 k-points, 11 steps) on 16 vCPUs (AMD EPYC), summing to 3.0 min.", "r²SCAN relaxation in a fixed cell (30 atoms, 9 k-points, cell with vacuum, 5 steps): 31 s on 4 vCPUs (AMD EPYC).", "r²SCAN single point, 9 runs: from 7 s (10 atoms, 108 k-points) to 40 s (50 atoms, 16 k-points, cell with vacuum) on 4 vCPUs (AMD EPYC), summing to 3.2 min.", "r²SCAN single point, 5 runs (cell with vacuum): from 14 s (60 atoms, 12 k-points) to 65 s (100 atoms, 12 k-points) on 16 vCPUs (AMD EPYC), summing to 2.7 min.", "r²SCAN single point with band energies, 3 runs (cell with vacuum): from 23 s (50 atoms, 36 k-points, bands at 17 k-points) to 2.6 min (100 atoms, 12 k-points, bands at 18 k-points) on 16 vCPUs (AMD EPYC), summing to 3.7 min.", "r²SCAN single point with band energies (10 atoms, 75 k-points, bands at 1 k-point): 4 s on 4 vCPUs (AMD EPYC).", "HSE06 single point with band energies (10 atoms, 75 k-points, bands at 3 k-points): 12 s on 16 vCPUs (AMD EPYC).", "HSE06 single point, 3 runs (cell with vacuum): from 1.8 min (30 atoms, 9 k-points) to 27 min (60 atoms, 6 k-points) on 16 vCPUs (AMD EPYC), summing to 32 min.", "Together these used 14 vCPU-hours.", "These runs were for 3 cuts of its faces together."]}}